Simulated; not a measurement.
{"formula": "V4Ni5", "space_group": "I4/mmm", "property": "magnetic ordering temperature, exchange couplings and magnons", "method": {"name": "r²SCAN linear response, with a classical Monte Carlo", "program": "The DFT code and UppASD 6.0.2"}, "notes": ["The spins are turned slightly, with all the electrons free to relax, and the energy is mapped on E = −Σ J e·e over pairs of unit vectors, so a positive J favours parallel spins.", "The model leaves out anisotropy, which can hold a collinear order against a small gain.", "The Curie–Weiss temperature is much rougher than an ordering temperature, and can have the wrong sign where couplings compete.", "A coupling's neighbours are the number of such pairs that an atom of its first site has, on average.", "The remaining notes are on the crystal's structure and ground state.", "r²SCAN can give a metal moments that are too large, or that the real one lacks, and can choose the wrong order."], "caution": "Some of these results are doubtful; see the notes after them.", "values": {"neel_temperature_K": null, "mean_field_temperature_K": null, "curie_weiss_temperature_K": 1.7, "model_keeps_the_order": false, "magnon_bandwidth_meV": null, "mean_spins_with_what_they_induce_μB": {"V": 1.02}, "chief_couplings": [{"pair": "V–V", "distance_Å": 2.57, "neighbours": 2, "spins": "opposed", "J_meV": 6.1}, {"pair": "V–V", "distance_Å": 2.57, "neighbours": 2, "spins": "parallel", "J_meV": 1.2}, {"pair": "V–V", "distance_Å": 2.74, "neighbours": 1, "spins": "opposed", "J_meV": -14.9}, {"pair": "V–V", "distance_Å": 3.39, "neighbours": 2, "spins": "parallel", "J_meV": -7.4}, {"pair": "V–V", "distance_Å": 3.61, "neighbours": 2, "spins": "half opposed", "J_meV": 3.2}, {"pair": "V–V", "distance_Å": 4.44, "neighbours": 2, "spins": "opposed", "J_meV": -1.6}, {"pair": "V–V", "distance_Å": 4.44, "neighbours": 2, "spins": "opposed", "J_meV": -0.6}, {"pair": "V–V", "distance_Å": 4.95, "neighbours": 2, "spins": "opposed", "J_meV": 3.3}, {"pair": "V–V", "distance_Å": 4.95, "neighbours": 2, "spins": "parallel", "J_meV": 2.2}, {"pair": "V–V", "distance_Å": 5.11, "neighbours": 1, "spins": "opposed", "J_meV": -2.9}]}, "structure": {"cell": {"a": 7.854, "c": 3.386}, "sites": [["V", "8i", 0.3254, 0, 0], ["Ni", "2a", 0, 0, 0], ["Ni", "8h", 0.3365, 0.3365, 0]], "relaxed_in": "r²SCAN", "starting_structure": "a calculated one from the Alexandria database"}, "ground_state": {"method": "r²SCAN", "program": "dft", "energy_above_hull_meV_per_atom": 85, "magnetic_order": "antiferromagnetic"}, "notes_on_the_results": {"notes": ["In this calculation it is a metal.", "All of one atom's couplings add up to: V +1.50 meV. In such a sum each counts as positive where it favours this order. The model fades them out between 12 and 24 Å, and each sum is of the faded ones, though the chief couplings are given whole. Couplings that aren't listed change these sums markedly. Pairs that the crystal's symmetry relates have different couplings in this order, which no Heisenberg model on a rigid lattice would give. The couplings are therefore averaged, and then add up to: V +11.7 meV. In the model, parallel spins lie 5.6 meV per spin above this order, with the structure held.", "Cooled in UppASD, the model ends in a spiral or canted state, 12 meV per spin below this order. That gain is 67.5% of the cooled state's energy. In that state the V–V pairs at 2.57 Å that are opposed in this order have a mean cosine of +0.25, and the V–V pairs at 3.39 Å that are parallel in this order have a mean cosine of −0.87. That is for the averaged couplings. With those that were calculated, a small turn lowers this order's energy markedly, so a canted state or another order may lie lower.", "In a classical Monte Carlo (UppASD) the cooled state orders at 75 K, against 138 K in mean field. Since that state isn't the collinear order that was calculated, neither of its temperatures is given as a value. Couplings from small turns may not hold so far from the calculated order, so they suggest only that turning some spins would lower it. Moments this small change their size as they turn, which the model leaves out, so the temperatures may be wrong by a factor of two or more.", "The response is on a k-mesh of 1,029 points, with a smearing of 0.1 eV.", "A metal's distant couplings converge slowly. In our test on 142 metals of up to 16 atoms, by the force theorem, a k-mesh 1.5 times as fine, with the couplings faded out by 36 Å, changed the mean-field temperature by a median 1%. It changed those stiffnesses and magnon speeds that we would give as values by a median 3%, and one in ten by over 14%, and it reversed the order's stability against small turns in 9 of the metals."]}, "run_times": {"this_property": ["r²SCAN single point (9 atoms, 160 k-points, spin-polarised, light settings): 23 s on 4 vCPUs (Intel Xeon).", "r²SCAN single point with exchange couplings (9 atoms, 1,029 k-points, spin-polarised): 57 min on 16 vCPUs (Intel Xeon).", "UppASD, classical Heisenberg Monte Carlo temperature scan with the model's ground state (4 spins and 4,472 couplings per cell, supercells of some thousands of spins): 19 min on 4 vCPUs (Intel Xeon).", "Together these used 16 vCPU-hours."]}}